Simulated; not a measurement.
{"formula": "Sc4Pd3Ga", "space_group": "R-3m", "property": "plasma frequency and Fermi velocity", "method": {"name": "r²SCAN", "program": "The DFT code and BoltzTraP2 26.3.1", "known_error": "In our tests on 28 metals, its plasma frequencies missed the measured ones by 13% in the median and were mostly too high, most of all in the magnets Fe and FeSn, at 1.7 and 2.6 times the measured."}, "notes": ["BoltzTraP2 interpolated the bands from 1030 irreducible k-points. The sums over the Fermi surface are at 300 K, without spin–orbit coupling. The plasma frequency is Drude's, unscreened. All electrons are taken to have one mean free path λ, which isn't calculated. Correlations that make electrons heavier are left out."], "values": {"plasma_frequency_eV": 4.44, "rms_fermi_velocity_1e5_m_per_s": 5.33, "resistivity_times_mean_free_path_1e-16_ohm_m2": 13.8, "lowest_plasma_frequency_eV": 3.98, "highest_plasma_frequency_eV": 4.66, "resistivity_times_mean_free_path_along_best_axis_1e-16_ohm_m2": 12.7, "resistivity_times_mean_free_path_along_worst_axis_1e-16_ohm_m2": 16.8}, "structure": {"cell": {"a": 4.678, "c": 22.955}, "sites": [["Sc", "6c", 0, 0, 0.1224], ["Sc", "6c", 0, 0, 0.3732], ["Pd", "3a", 0, 0, 0], ["Pd", "6c", 0, 0, 0.2458], ["Ga", "3b", 0, 0, 0.5]], "relaxed_in": "r²SCAN", "starting_structure": "a calculated one from the Alexandria database"}, "ground_state": {"method": "r²SCAN", "program": "dft", "energy_above_hull_meV_per_atom": 1, "magnetic_order": "none"}, "notes_on_the_results": {"notes": ["The plasma frequency is 4.66 eV in the ab plane and 3.98 along c, with a root mean square of 4.44. On their own k-mesh, these sums have 0.48 states per eV and atom at the Fermi level.", "The resistivity times λ is 12.7 × 10⁻¹⁶ Ω m² in the ab plane and 16.8 along c, with a harmonic mean of 13.8."]}, "run_times": {"this_property": ["r²SCAN single point with band energies, 2 runs (8 atoms, 338 k-points): 15 s (bands at 58 k-points) and 21 s (bands at 144 k-points) on 4 vCPUs (AMD EPYC).", "r²SCAN single point with band energies, 5 runs (8 atoms, 338 k-points): from 10 s (bands at 320 k-points) to 17 s (bands at 1,030 k-points) on 16 vCPUs (AMD EPYC), summing to 66 s.", "BoltzTraP2, band interpolation and Boltzmann transport, 4 runs (8 atoms, 5 bands): from 4 s (58 irreducible k-points) to 8 s (1,030 irreducible k-points) on 4 vCPUs (AMD EPYC), summing to 21 s.", "Together these used 21 vCPU-minutes."]}}